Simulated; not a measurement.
{"series": "the passivants of one O vacancy (at O207, a vacancy of O) in a stack of Al₂O₃ on Al₀.₂₅Ga₀.₇₅N(0001), by the passivant", "what_changes": "the passivant", "about": "These values are gathered from the members' own records, and the series may have further members that aren't given here. A pair of members is compared in the methods that have both. The methods disagree on it if two put it in opposite orders, each by more than any stated margin, and it's otherwise too close to tell if one is within that margin. Signs are counted likewise. A percentage is null where the mean size is within the margin. Agreement between methods doesn't show that they're right.", "quantities": [{"quantity": "the binding energy against the free atoms or radicals, in eV, with the Fermi level at mid-gap in Al₀.₂₅Ga₀.₇₅N", "methods_and_checks": ["Plane-wave PAW DFT, with waves that fade out about a cutoff of 510 eV and end at 561, the one k-point (¼, ¼, ¼) and 0.01 eV of Gaussian smearing. The meta-GGA r²SCAN and the screened hybrid HSE06 each relaxed all the atoms, at a fixed lattice. The learned potential PET-MAD proposed the forms. Each defect is in its lowest held charge, and a group such as OH is whole unless a note says otherwise. A layer's band edges are calculated apart, in the same functional on a k-mesh, and lined up by the potential at its inner atoms. They are the bulk material's, and lack a thin layer's confinement, though a monolayer's are those of the lone sheet. A crystal's have r²SCAN's shift from spin–orbit coupling, which nothing else has, and a glass's lie in the tails of its bands. Against 10 measured activation energies of H₂'s reaction with dangling bonds and of the H's loss, with zero-point terms, HSE06 was 0.35 eV off on average (16% of their size). That missed our marks, but beat predicting no change between like cases. The others' mean misses were: HISS 0.36 eV (17%), r²SCAN 0.39 eV (18%). At the Si and Ge of a channel, its barriers counted from H₂ in the gas were on average 0.33 eV too low (21%), and its energies to free an H atom 0.48 eV too high (18%). Some of the measured barriers count from H₂ dissolved in the oxide, which could move that first error by 0.1 eV (6%) either way. Those are all in Si, SiGe, SiC or SiO₂, and no other material's, passivant's or step's energy was checked. r²SCAN's anharmonic X–H stretches were on average 2.6% from 12 measured ones, some of them on free surfaces. That failed our check, as it did no better between like cases than predicting no change. Against 10 measured levels of dangling bonds at Si and SiC under SiO₂, HSE06 was 0.58 eV off on average (28% of the gap). That failed our check, as it did no better between like cases than predicting no change. On Si its +1/0 levels were on average 0.31 eV too low (28%), and its 0/−1 levels 0.13 eV too high (12%). On SiC those of a C adatom over a second-layer C, which may not be the measured centre, were 2.01 eV too high (62%). On the hollow site, which was tried afterwards, its +1/0 level was 0.43 eV too low (13%), and its 0/−1 level 0.92 eV too high (28%). Against 46 measured levels of main-group defects in bulk crystals, placed in the middle of such stacks' channels, HSE06 gave a value for 43, and was 0.13 eV off on average (7% of the gap). That missed our marks, but beat predicting no change between like cases. Against 24 measured levels of transition metals placed likewise, HSE06 was 0.18 eV off on average (13% of the gap). That passed our check. Against 9 measured levels in insulators, which are less surely assigned, HSE06 gave a value for 7, and was 0.54 eV off on average (8% of the insulator's calculated gap), mostly too low. That missed our marks, but beat predicting no change between like cases. Against 36 measured valence offsets at insulators, HSE06 was 0.73 eV off on average (36% of their size), mostly too low. That missed our marks, but beat predicting no change between like cases. HSE06's isotropic hyperfine couplings were a median of 22% from 9 measured ones. That missed our marks, but beat predicting no change between like cases. For Al₂O₃ on Al₀.₂₅Ga₀.₇₅N(0001), the HSE06 barrier for holes from Al₀.₂₅Ga₀.₇₅N into amorphous Al₂O₃, at its (0001) face, is 0.77 eV (77%) under the median of 2 laboratories' measurements. For Al₂O₃ on Al₀.₂₅Ga₀.₇₅N(0001), the HSE06 barrier for electrons from Al₀.₂₅Ga₀.₇₅N into amorphous Al₂O₃, at its (0001) face, is 0.64 eV (30%) under one laboratory's measurement. On Al₂O₃ on Al₀.₂₅Ga₀.₇₅N(0001): The disorder of so small a cell leaves a built-in field of about 0.6 V/nm in the film, in HSE06, which shifts its levels with depth. The Al₂O₃ has partly ordered, following the crystal, with its O in five planes, so it is no true glass, though its band edges are taken as the glass's."], "members": [{"member": "F", "note": "At mid-gap HSE06 has the charge +2 when bare, and +1 with the passivant. Bare: In r²SCAN charge +2 lies 2.91 eV lower, by its relaxation alone, once the defect has moved to a site nearby, which isn't counted here. Bare: In charge +2 the atoms ended in different forms in HSE06 and r²SCAN, so part of their difference is one of structure. ", "HSE06": 6.07, "HISS": 6.22, "r²SCAN": 6.85}, {"member": "H", "note": "At mid-gap HSE06 has the charge +2 when bare, and +3 with the passivant. In HSE06's charge +3 the passivant has left the vacancy's neighbours, and bonds only to O217. The vacancy has itself moved or spread, so that charge's energies and levels include a rearrangement. In HSE06's charge +2 the passivant has left the vacancy's neighbours, and bonds only to O217. The vacancy has itself moved or spread, so that charge's energies and levels include a rearrangement. This site's other passivants may count from the higher form, so their energies needn't compare with these. Bare: In HSE06's charge +2 the form given has rebonded, so that the defect left the site at which it was made, or spread into the glass. A level to a charge that stayed includes that rearrangement, which needn't be undone when the carrier returns. Bare: In r²SCAN charge +2 lies 1.03 eV lower, by its relaxation alone, once the defect has moved in another way, which isn't counted here. With the passivant: In r²SCAN charge +3 lies 0.50 eV lower, by its relaxation alone, once the defect has moved to a site nearby, which isn't counted here. With the passivant: In HSE06 these atoms have left their sites in the clean stack, by up to 1.9 Å: in charge +3 and +2, O217. The energies and levels of such a charge include that rearrangement.", "HSE06": 1.99, "HISS": 1.96, "r²SCAN": 1.84}], "agreement": {"margin": 0.05, "all methods": {"on_each_member's_sign": {"agree": 2, "disagree": 0}, "on_each_pair's_order": {"agree": 1, "disagree": 0}}, "HISS against HSE06": {"on_each_member's_sign": {"agree": 2, "disagree": 0}, "on_each_pair's_order": {"agree": 1, "disagree": 0}, "mean_difference": 0.06, "mean_absolute_difference_as_percent_of_the_mean_size": 2.2, "mean_absolute_difference_in_changes_between_members_as_percent_of_their_mean_size": 4.4}, "r²SCAN against HSE06": {"on_each_member's_sign": {"agree": 2, "disagree": 0}, "on_each_pair's_order": {"agree": 1, "disagree": 0}, "mean_difference": 0.315, "mean_absolute_difference_as_percent_of_the_mean_size": 11.5, "mean_absolute_difference_in_changes_between_members_as_percent_of_their_mean_size": 22.8}}}, {"quantity": "the energy that passivation takes up, in eV, with atoms exchanged with their elements and the Fermi level at mid-gap in Al₀.₂₅Ga₀.₇₅N", "methods_and_checks": ["Plane-wave PAW DFT, with waves that fade out about a cutoff of 510 eV and end at 561, the one k-point (¼, ¼, ¼) and 0.01 eV of Gaussian smearing. The meta-GGA r²SCAN and the screened hybrid HSE06 each relaxed all the atoms, at a fixed lattice. The learned potential PET-MAD proposed the forms. Each defect is in its lowest held charge, and a group such as OH is whole unless a note says otherwise. A layer's band edges are calculated apart, in the same functional on a k-mesh, and lined up by the potential at its inner atoms. They are the bulk material's, and lack a thin layer's confinement, though a monolayer's are those of the lone sheet. A crystal's have r²SCAN's shift from spin–orbit coupling, which nothing else has, and a glass's lie in the tails of its bands. Against 10 measured activation energies of H₂'s reaction with dangling bonds and of the H's loss, with zero-point terms, HSE06 was 0.35 eV off on average (16% of their size). That missed our marks, but beat predicting no change between like cases. The others' mean misses were: HISS 0.36 eV (17%), r²SCAN 0.39 eV (18%). At the Si and Ge of a channel, its barriers counted from H₂ in the gas were on average 0.33 eV too low (21%), and its energies to free an H atom 0.48 eV too high (18%). Some of the measured barriers count from H₂ dissolved in the oxide, which could move that first error by 0.1 eV (6%) either way. Those are all in Si, SiGe, SiC or SiO₂, and no other material's, passivant's or step's energy was checked. r²SCAN's anharmonic X–H stretches were on average 2.6% from 12 measured ones, some of them on free surfaces. That failed our check, as it did no better between like cases than predicting no change. Against 10 measured levels of dangling bonds at Si and SiC under SiO₂, HSE06 was 0.58 eV off on average (28% of the gap). That failed our check, as it did no better between like cases than predicting no change. On Si its +1/0 levels were on average 0.31 eV too low (28%), and its 0/−1 levels 0.13 eV too high (12%). On SiC those of a C adatom over a second-layer C, which may not be the measured centre, were 2.01 eV too high (62%). On the hollow site, which was tried afterwards, its +1/0 level was 0.43 eV too low (13%), and its 0/−1 level 0.92 eV too high (28%). Against 46 measured levels of main-group defects in bulk crystals, placed in the middle of such stacks' channels, HSE06 gave a value for 43, and was 0.13 eV off on average (7% of the gap). That missed our marks, but beat predicting no change between like cases. Against 24 measured levels of transition metals placed likewise, HSE06 was 0.18 eV off on average (13% of the gap). That passed our check. Against 9 measured levels in insulators, which are less surely assigned, HSE06 gave a value for 7, and was 0.54 eV off on average (8% of the insulator's calculated gap), mostly too low. That missed our marks, but beat predicting no change between like cases. Against 36 measured valence offsets at insulators, HSE06 was 0.73 eV off on average (36% of their size), mostly too low. That missed our marks, but beat predicting no change between like cases. HSE06's isotropic hyperfine couplings were a median of 22% from 9 measured ones. That missed our marks, but beat predicting no change between like cases. For Al₂O₃ on Al₀.₂₅Ga₀.₇₅N(0001), the HSE06 barrier for holes from Al₀.₂₅Ga₀.₇₅N into amorphous Al₂O₃, at its (0001) face, is 0.77 eV (77%) under the median of 2 laboratories' measurements. For Al₂O₃ on Al₀.₂₅Ga₀.₇₅N(0001), the HSE06 barrier for electrons from Al₀.₂₅Ga₀.₇₅N into amorphous Al₂O₃, at its (0001) face, is 0.64 eV (30%) under one laboratory's measurement. On Al₂O₃ on Al₀.₂₅Ga₀.₇₅N(0001): The disorder of so small a cell leaves a built-in field of about 0.6 V/nm in the film, in HSE06, which shifts its levels with depth. The Al₂O₃ has partly ordered, following the crystal, with its O in five planes, so it is no true glass, though its band edges are taken as the glass's."], "members": [{"member": "F", "note": "At mid-gap HSE06 has the charge +2 when bare, and +1 with the passivant. Bare: In r²SCAN charge +2 lies 2.91 eV lower, by its relaxation alone, once the defect has moved to a site nearby, which isn't counted here. Bare: In charge +2 the atoms ended in different forms in HSE06 and r²SCAN, so part of their difference is one of structure. ", "HSE06": -5.3, "HISS": -5.58, "r²SCAN": -5.99}, {"member": "H", "note": "At mid-gap HSE06 has the charge +2 when bare, and +3 with the passivant. In HSE06's charge +3 the passivant has left the vacancy's neighbours, and bonds only to O217. The vacancy has itself moved or spread, so that charge's energies and levels include a rearrangement. In HSE06's charge +2 the passivant has left the vacancy's neighbours, and bonds only to O217. The vacancy has itself moved or spread, so that charge's energies and levels include a rearrangement. This site's other passivants may count from the higher form, so their energies needn't compare with these. Bare: In HSE06's charge +2 the form given has rebonded, so that the defect left the site at which it was made, or spread into the glass. A level to a charge that stayed includes that rearrangement, which needn't be undone when the carrier returns. Bare: In r²SCAN charge +2 lies 1.03 eV lower, by its relaxation alone, once the defect has moved in another way, which isn't counted here. With the passivant: In r²SCAN charge +3 lies 0.50 eV lower, by its relaxation alone, once the defect has moved to a site nearby, which isn't counted here. With the passivant: In HSE06 these atoms have left their sites in the clean stack, by up to 1.9 Å: in charge +3 and +2, O217. The energies and levels of such a charge include that rearrangement.", "HSE06": 0.27, "HISS": 0.3, "r²SCAN": 0.5}], "agreement": {"margin": 0.05, "all methods": {"on_each_member's_sign": {"agree": 2, "disagree": 0}, "on_each_pair's_order": {"agree": 1, "disagree": 0}}, "HISS against HSE06": {"on_each_member's_sign": {"agree": 2, "disagree": 0}, "on_each_pair's_order": {"agree": 1, "disagree": 0}, "mean_difference": -0.125, "mean_absolute_difference_as_percent_of_the_mean_size": 5.6, "mean_absolute_difference_in_changes_between_members_as_percent_of_their_mean_size": 5.6}, "r²SCAN against HSE06": {"on_each_member's_sign": {"agree": 2, "disagree": 0}, "on_each_pair's_order": {"agree": 1, "disagree": 0}, "mean_difference": -0.23, "mean_absolute_difference_as_percent_of_the_mean_size": 16.5, "mean_absolute_difference_in_changes_between_members_as_percent_of_their_mean_size": 16.5}}}]}